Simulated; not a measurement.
{"material": "amorphous SiO₂/largely crystalline HfO₂ with an oxide layer of 75% Sn and 25% Lu", "family": "dipole layers between amorphous silica and largely crystalline hafnia", "design": {"dopant": "Lu", "codopant": "Sn", "share": 75}, "added_cations_1e14_per_cm2": {"Lu": 1.81, "Sn": 5.44}, "method": "Learned potentials made this structure. NEP89 quenched the two films, and PET-MAD relaxed them, and then, with every mass set to 25 u, melted the middle of the stack at 5000 K, held it at 3200 K for 4.5 ps, cooled it to 1400 K in 9 ps and then to 100 K, and relaxed it. r²SCAN at 500 eV (PAW, Γ point, dipole correction) then relaxed it for up to 12 steps, towards 0.12 eV/Å. Atoms tagged 0 stayed where the potentials put them, and those tagged 2 moved as one body. The undoped stacks' and crystalline oxides' values were calculated beforehand in the DFT code, with the same PAW files. A threshold shift is the vacuum step of a blank, which is the same stack with a layer of HfO₂, less this stack's.", "check_against_measurements": "This method missed its check: for six elements, differences between mean shifts were 0.32 V off, where 0.25 was allowed and predicting no change gives 0.44. That supports a large change's direction, and not its size. The other quantities are unchecked. No measured shift was compared for Lu. No measured shift was compared for Sn.", "limits": "There is no silicon channel, gate metal or fixed charge, and the layer was put at the interface by hand. The potentials have no explicit long-range electrostatics. PET-MAD's energies favour large dipoles more than r²SCAN's do, so it probably exaggerates differences between layers. The slab's free faces can set its gap. The melt's height is fixed by an assumed volume for each oxide, which the added thickness mostly repeats.", "note": "This is one small glass. Its step scatters from glass to glass by 0.6 to 1.2 V, depending on the layer, so only the mean of many is a prediction. A state's shares are as the DFT code divides it among the atoms, and another division would give other shares.", "zero_of_the_shifts": "The blank only adds HfO₂ to HfO₂, which should shift nothing, yet its vacuum step lies 0.26 ± 0.05 V from that of the stack with no layer, for an unknown cause. So the zero of these shifts is unsure by about that much, and those from the blank were mostly more negative than the measured ones. This layer's mean shift is negative from the blank and positive from the stack with no layer, so the calculation doesn't show which way it moves a threshold.", "threshold_shift_of_all_cells_V": {"mean": -0.09, "standard_error": 0.071, "cells": 122, "mean_from_the_stack_with_no_layer": 0.162}, "r2SCAN": {"vacuum_step_hafnia_less_silica_eV": -0.475, "slab_gap_eV": 1.277, "highest_filled_state_shares": {"Si": 0.0, "O": 0.96, "Hf": 0.03, "Sn": 0.0, "Lu": 0.0}, "lowest_empty_state_shares": {"Si": 0.03, "O": 0.56, "Hf": 0.01, "Sn": 0.39, "Lu": 0.01}, "threshold_shift_V": -0.93, "largest_force_left_eV_per_angstrom": 0.416, "dopants": {"Lu": {"effective_coordination_number": 4.66, "oxygen_bond_angstrom": 2.198, "share_of_its_oxygens_on_Si": 0.3, "share_of_its_oxygens_on_Hf": 0.6}, "Sn": {"effective_coordination_number": 4.9, "oxygen_bond_angstrom": 2.034, "share_of_its_oxygens_on_Si": 0.54, "share_of_its_oxygens_on_Hf": 0.33}}, "Si_O_Si_bridges": 38, "oxygens_on_one_Si": 20, "O_O_bonds": 0}, "structure_from_the_learned_potentials": {"cell_angstrom": [10.5, 10.5, 29.0], "elements": "Si O Si O O Si Si O Si O O O O Si O Si O O O O Si O Si O O Si Si Si O O O O Si O O Si O O O Si O O O Si O Si O O O O O O O Si Si O O O O O O O Si Si Si O Si O O Si O O O Hf O O O Hf Hf O Hf O O O O O O O O O O Hf O O O Hf O O O Hf O O O O O Hf O O O Hf O Hf O Hf Hf O Hf O O O O O Hf Hf O Hf Hf O O O Hf O Hf Hf O O Hf O O O Hf O Hf Hf O O O O O O Sn O Sn Sn Lu Sn O O O O O O Sn Sn Lu O O", "tags": "00001100011011111111101000011110101011010100110101001100111000000000110012211121221212212221111111212211222122122122121112221111221221122122211111111111111111111111111", "positions_angstrom": [[4.75, 7.036, 8.568], [2.42, 5.132, 5.822], [0.911, 1.338, 6.087], [9.968, 1.146, 5.318], [5.328, 6.279, 15.345], [7.192, 5.496, 9.258], [4.015, 5.354, 6.2], [6.361, 6.863, 8.778], [9.177, 10.267, 5.751], [10.202, 7.463, 9.718], [3.782, 0.948, 15.792], [8.077, 5.046, 7.921], [0.764, 7.413, 14.006], [0.077, 10.468, 13.814], [7.918, 2.372, 11.843], [1.861, 8.389, 13.257], [2.76, 4.49, 10.274], [10.256, 6.005, 12.043], [7.068, 1.106, 9.599], [1.925, 8.893, 9.516], [1.659, 4.879, 9.193], [4.184, 5.686, 7.809], [3.09, 8.58, 10.635], [8.884, 2.545, 8.033], [4.571, 6.675, 5.412], [6.017, 2.934, 6.175], [1.333, 4.062, 6.416], [2.801, 0.524, 19.08], [7.903, 4.716, 15.98], [6.307, 4.377, 10.043], [3.746, 9.954, 11.212], [9.097, 10.41, 7.391], [8.959, 3.491, 15.659], [2.568, 8.235, 5.431], [1.625, 3.838, 12.537], [8.727, 3.839, 7.06], [2.447, 7.744, 11.88], [7.872, 10.407, 11.888], [7.56, 3.459, 5.97], [9.862, 6.043, 10.507], [10.188, 4.301, 6.423], [4.505, 0.952, 9.321], [1.618, 2.688, 5.581], [0.97, 7.788, 8.784], [1.844, 6.416, 8.724], [8.139, 1.118, 10.783], [4.386, 8.223, 7.508], [9.349, 3.121, 17.186], [6.209, 0.022, 7.427], [9.531, 0.912, 9.901], [0.701, 8.116, 7.249], [10.209, 9.089, 5.231], [0.125, 4.816, 9.737], [2.908, 3.599, 11.627], [6.171, 10.5, 5.797], [0.667, 1.459, 7.687], [8.268, 5.968, 10.364], [2.933, 2.026, 11.191], [4.168, 7.551, 9.981], [5.818, 1.536, 5.336], [7.659, 10.104, 5.221], [1.819, 3.884, 7.937], [4.148, 8.184, 5.885], [5.887, 1.155, 8.537], [1.2, 8.951, 5.945], [4.926, 4.071, 5.783], [9.696, 1.158, 8.277], [5.078, 9.391, 5.296], [7.988, 2.309, 15.109], [4.169, 1.013, 10.922], [1.77, 10.483, 5.957], [5.759, 2.565, 7.746], [1.528, 7.923, 19.943], [4.355, 2.5, 23.354], [0.354, 9.504, 21.766], [1.301, 2.603, 18.144], [5.556, 0.785, 17.976], [0.008, 9.537, 19.541], [7.021, 7.75, 22.252], [1.585, 8.075, 16.599], [4.357, 5.999, 23.353], [3.212, 0.751, 23.776], [9.563, 0.765, 19.624], [5.654, 7.749, 23.724], [7.153, 4.925, 13.021], [0.357, 6.002, 21.766], [5.605, 9.503, 21.768], [6.866, 6.011, 18.163], [0.402, 4.25, 23.721], [8.131, 2.5, 21.963], [8.133, 6.001, 21.961], [2.72, 3.956, 18.409], [6.799, 7.837, 20.082], [6.876, 7.836, 13.701], [9.501, 7.756, 19.941], [2.738, 7.904, 18.247], [6.471, 0.214, 14.935], [3.788, 9.783, 19.476], [8.461, 4.25, 23.774], [0.276, 5.977, 19.574], [5.602, 2.502, 21.767], [3.213, 7.751, 23.775], [1.504, 4.235, 20.194], [4.121, 8.745, 16.831], [0.352, 2.499, 21.763], [9.606, 2.499, 23.351], [3.21, 4.251, 23.779], [0.993, 9.706, 12.729], [5.652, 4.249, 23.724], [9.609, 9.499, 23.354], [6.646, 0.784, 20.188], [9.606, 5.999, 23.351], [0.405, 0.751, 23.723], [8.075, 4.366, 18.192], [1.77, 4.251, 22.25], [2.883, 9.501, 21.964], [8.168, 7.635, 18.335], [5.605, 6.0, 21.766], [6.506, 3.064, 17.696], [9.512, 4.202, 19.686], [10.078, 4.165, 14.715], [8.463, 0.752, 23.778], [4.357, 9.501, 23.353], [7.02, 0.75, 22.253], [6.906, 4.121, 20.066], [5.784, 9.664, 19.339], [5.602, 5.883, 19.695], [1.917, 10.213, 17.947], [2.88, 2.501, 21.965], [2.884, 5.999, 21.964], [0.063, 2.485, 19.625], [5.653, 0.752, 23.725], [1.769, 0.75, 22.249], [0.804, 5.238, 13.619], [9.484, 6.05, 17.994], [8.132, 9.501, 21.97], [1.772, 7.75, 22.25], [6.745, 8.96, 17.718], [8.463, 7.748, 23.778], [0.404, 7.752, 23.722], [7.019, 4.25, 22.25], [5.413, 1.64, 11.755], [5.547, 1.729, 16.11], [5.634, 2.432, 19.391], [9.169, 9.55, 14.091], [0.744, 10.312, 15.29], [3.067, 8.91, 14.182], [2.483, 5.42, 14.62], [8.061, 7.458, 15.989], [4.351, 7.158, 19.043], [6.166, 3.591, 11.935], [4.258, 4.14, 12.387], [7.173, 6.034, 14.66], [2.65, 9.824, 15.926], [5.98, 8.636, 15.728], [8.338, 8.287, 12.346], [3.799, 3.793, 16.764], [1.913, 5.898, 18.281], [5.432, 3.175, 14.652], [9.62, 9.05, 17.775], [4.411, 4.266, 19.522], [9.934, 1.353, 13.388], [7.955, 0.938, 13.709], [4.187, 4.643, 15.021], [10.134, 8.331, 15.838], [1.58, 0.692, 20.166], [3.598, 1.938, 19.105]]}, "structure_after_r2SCAN": {"cell_angstrom": [10.5, 10.5, 29.0], "elements": "Si O Si O O Si Si O Si O O O O Si O Si O O O O Si O Si O O Si Si Si O O O O Si O O Si O O O Si O O O Si O Si O O O O O O O Si Si O O O O O O O Si Si Si O Si O O Si O O O Hf O O O Hf Hf O Hf O O O O O O O O O O Hf O O O Hf O O O Hf O O O O O Hf O O O Hf O Hf O Hf Hf O Hf O O O O O Hf Hf O Hf Hf O O O Hf O Hf Hf O O Hf O O O Hf O Hf Hf O O O O O O Sn O Sn Sn Lu Sn O O O O O O Sn Sn Lu O O", "tags": "00001100011011111111101000011110101011010100110101001100111000000000110012211121221212212221111111212211222122122122121112221111221221122122211111111111111111111111111", "positions_angstrom": [[4.75, 7.036, 8.568], [2.42, 5.132, 5.822], [0.911, 1.338, 6.087], [9.968, 1.146, 5.318], [5.624, 6.177, 14.949], [7.162, 5.47, 9.258], [4.015, 5.354, 6.2], [6.361, 6.863, 8.778], [9.177, 10.267, 5.751], [10.158, 7.567, 9.688], [4.1, 0.971, 15.478], [8.077, 5.046, 7.921], [0.958, 7.353, 13.968], [0.294, 10.451, 13.686], [7.928, 1.984, 11.879], [1.993, 8.337, 13.145], [2.9, 4.5, 10.171], [9.993, 6.571, 12.078], [7.085, 0.963, 9.601], [1.927, 8.893, 9.497], [1.698, 4.886, 9.201], [4.184, 5.686, 7.809], [3.108, 8.583, 10.586], [8.884, 2.545, 8.033], [4.571, 6.675, 5.412], [6.017, 2.934, 6.175], [1.333, 4.062, 6.416], [3.131, 0.639, 18.804], [8.229, 4.657, 15.841], [6.378, 4.312, 10.096], [3.686, 9.975, 11.185], [9.097, 10.41, 7.391], [9.253, 3.383, 15.643], [2.568, 8.235, 5.431], [1.604, 4.064, 12.326], [8.727, 3.839, 7.06], [2.488, 7.636, 11.777], [8.23, 9.999, 11.702], [7.56, 3.459, 5.97], [9.811, 6.173, 10.477], [10.188, 4.301, 6.423], [4.492, 0.971, 9.309], [1.618, 2.688, 5.581], [0.97, 7.788, 8.784], [1.819, 6.418, 8.727], [8.218, 0.838, 10.712], [4.386, 8.223, 7.508], [9.669, 3.094, 17.169], [6.209, 0.022, 7.427], [9.614, 0.851, 9.873], [0.701, 8.116, 7.249], [10.209, 9.089, 5.231], [0.213, 4.934, 9.96], [2.953, 3.671, 11.559], [6.171, 10.5, 5.797], [0.667, 1.459, 7.687], [8.249, 6.033, 10.322], [2.933, 2.08, 11.212], [4.201, 7.57, 9.972], [5.818, 1.536, 5.336], [7.659, 10.104, 5.221], [1.819, 3.884, 7.937], [4.148, 8.184, 5.885], [5.887, 1.155, 8.537], [1.2, 8.951, 5.945], [4.926, 4.071, 5.783], [9.696, 1.158, 8.277], [5.078, 9.391, 5.296], [8.304, 2.173, 15.141], [4.142, 1.029, 10.902], [1.77, 10.483, 5.957], [5.759, 2.565, 7.746], [1.884, 7.991, 19.677], [4.723, 2.572, 23.106], [0.722, 9.575, 21.518], [1.686, 2.676, 17.852], [5.84, 0.79, 17.702], [0.336, 9.642, 19.403], [7.389, 7.821, 22.003], [1.934, 8.139, 16.406], [4.725, 6.07, 23.105], [3.58, 0.822, 23.528], [9.92, 0.871, 19.432], [6.022, 7.82, 23.476], [7.521, 4.726, 12.849], [0.725, 6.074, 21.518], [5.973, 9.574, 21.519], [7.208, 6.092, 17.958], [0.77, 4.321, 23.472], [8.499, 2.571, 21.714], [8.501, 6.072, 21.712], [3.097, 4.011, 18.092], [7.176, 7.899, 19.874], [7.263, 7.595, 13.205], [9.87, 7.811, 19.796], [3.101, 7.937, 18.04], [6.702, 0.152, 14.741], [4.094, 9.904, 19.238], [8.829, 4.322, 23.526], [0.667, 6.05, 19.352], [5.97, 2.573, 21.519], [3.581, 7.822, 23.527], [1.899, 4.291, 19.884], [4.455, 8.765, 16.548], [0.72, 2.57, 21.515], [9.974, 2.57, 23.102], [3.578, 4.322, 23.53], [0.975, 9.526, 12.536], [6.02, 4.321, 23.475], [9.977, 9.571, 23.106], [6.96, 0.812, 19.919], [9.974, 6.07, 23.103], [0.773, 0.823, 23.475], [8.385, 4.441, 18.068], [2.138, 4.322, 22.002], [3.251, 9.573, 21.716], [8.514, 7.69, 18.279], [5.973, 6.071, 21.518], [6.85, 3.101, 17.542], [9.877, 4.339, 19.497], [10.382, 4.003, 14.661], [8.831, 0.824, 23.53], [4.725, 9.572, 23.104], [7.388, 0.822, 22.004], [7.233, 4.209, 19.84], [6.07, 9.666, 19.136], [5.905, 5.973, 19.479], [2.279, 10.348, 17.647], [3.248, 2.573, 21.717], [3.252, 6.071, 21.716], [0.422, 2.592, 19.352], [6.021, 0.823, 23.477], [2.137, 0.821, 22.0], [1.014, 5.255, 13.717], [9.866, 6.19, 17.747], [8.5, 9.572, 21.722], [2.14, 7.822, 22.001], [7.096, 8.972, 17.508], [8.831, 7.819, 23.529], [0.772, 7.823, 23.474], [7.387, 4.322, 22.001], [5.402, 1.623, 11.711], [5.789, 1.812, 16.006], [5.977, 2.482, 19.232], [9.412, 9.474, 14.02], [1.029, 10.33, 15.092], [3.21, 8.96, 13.944], [2.66, 5.203, 14.662], [8.355, 7.416, 15.594], [4.82, 7.425, 18.835], [6.234, 3.464, 12.039], [4.272, 4.188, 12.395], [7.532, 5.91, 14.435], [2.973, 9.888, 15.722], [6.328, 8.612, 15.591], [8.878, 8.258, 12.46], [4.35, 3.615, 16.44], [2.364, 5.965, 18.017], [5.833, 3.109, 14.178], [9.882, 9.146, 17.644], [4.747, 4.382, 19.221], [10.099, 1.282, 13.208], [8.143, 0.93, 13.642], [4.511, 4.539, 14.676], [10.439, 8.308, 15.852], [1.924, 0.784, 19.895], [3.952, 2.042, 18.858]]}, "run_times": ["melt and quench of 2 cells with the learned potential PET-MAD, 64 runs (167 atoms): 2,305 to 6,877 s each on 4 vCPUs (AMD EPYC, Intel Xeon).", "r²SCAN relaxation, 128 runs (167 atoms): 154 to 1,148 s each on 16 vCPUs (AMD EPYC, Intel Xeon).", "HSE06 single point, 4 runs (167 atoms): 559 to 958 s each on 16 vCPUs (AMD EPYC, Intel Xeon)."]}